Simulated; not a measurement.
{"formula": "CaZn2(BO3)2", "space_group": "P-3", "property": "spin–orbit splittings at the band edges", "method": {"name": "r²SCAN with spin–orbit coupling", "program": "dft", "known_error": "In our tests on 11 semiconductors with no atom heavier than tellurium, r²SCAN's split-off energies were typically 5% under the measured ones (in Carrier and Wei, arXiv:cond-mat/0403409), while its gaps are usually too narrow, and its spin splittings have had only one test against measurement (Sakano et al., arXiv:1205.3005)."}, "notes": ["The bands, and so the gap, were made self-consistent with spin–orbit coupling, with no atom moved.", "The crystal has an inversion, which with time reversal keeps every level twofold, so no band's spins are split.", "Coordinates of k are in the reciprocal axes of the conventional cell.", "The remaining notes are on the crystal's structure and ground state.", "The gap in r²SCAN+rVV10 is typically 20 to 30% too narrow, by our tests."], "values": {"r²SCAN_gap_without_the_coupling_eV": 3.92, "r²SCAN_gap_with_the_coupling_eV": 3.92, "valence_top_at": "near k = (0.6, −0.25, 0.4)", "conduction_bottom_at": "Γ", "valence_spin_splitting_meV": 0, "valence_spin_splitting_coefficient_α_eV_Å": 0, "conduction_spin_splitting_meV": 0, "conduction_spin_splitting_coefficient_α_eV_Å": 0}, "structure": {"cell": {"a": 5.063, "c": 5.796}, "sites": [["Ca", "1a", 0, 0, 0], ["Zn", "2d", "1/3", "2/3", 0.2952], ["B", "2d", "1/3", "2/3", 0.757], ["O", "6g", 0.0623, 0.3948, 0.7563]], "relaxed_in": "r²SCAN+rVV10", "starting_structure": "a calculated one from the Alexandria database"}, "ground_state": {"method": "r²SCAN+rVV10", "program": "dft", "energy_above_hull_meV_per_atom": 122, "magnetic_order": "none"}, "notes_on_the_results": {"notes": ["Without the coupling, neither edge is a threefold level that lies clear of the other bands, so no split-off energy is given."]}, "run_times": {"this_property": ["r²SCAN single point, 2 runs (11 atoms): 6 s (81 k-points) and 10 s (375 k-points) on 4 vCPUs (AMD EPYC).", "r²SCAN single point with band energies, 2 runs (11 atoms, 81 k-points): 8 s (bands at 57 k-points) and 14 s (bands at 95 k-points) on 4 vCPUs (AMD EPYC).", "r²SCAN+SOC single point with band energies (11 atoms, 81 k-points, with a search for the band edges over many further k-points): 8 s on 16 vCPUs (AMD EPYC).", "Together these used 4.7 vCPU-minutes."]}}